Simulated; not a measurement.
{"material": "amorphous Hf₀.₆Si₀.₄O₁.₇₁N₀.₁₉ on 4H-SiC", "family": "amorphous insulators on GaN and silicon carbide", "design": {"channel": "4H-SiC", "host": "Hf", "guest": "Si", "share": 0.4, "nitrogen": 0.1}, "what": "one periodic stack of amorphous Hf₀.₆Si₀.₄O₁.₇₁N₀.₁₉ and 4H-SiC(0001), with two interfaces", "formula": "Hf21C120H24N8O70Si134", "method": "Quenched from the melt with the learned potential PET-MAD, and partly relaxed in r²SCAN with the channel's inner planes held. The barriers use this stack's line-up, HSE06 edges for the channel, and dielectric-dependent PBE0 edges for the vibrating glass. The channel is two mirrored halves, whose backs are capped with hydrogen and face each other across a gap.", "check_against_measurements": {"summary": "Barriers for holes were compared with 18 photoemission values from three groups, mostly of simple oxides on GaN. A change of insulator within one group's values was 0.63 eV off, against 1.03 eV for predicting no change, but among the metal oxides alone it was hardly better than predicting no change. Barriers for electrons failed the same check (1.6 eV off, no better than no change), and oxynitrides, the interface's own dipole and the other properties are unchecked.", "properties": {"barrier for holes": {"bar": "missed, with an error in a change of 0.63 eV, where 0.5 was allowed and predicting no change gives 1.03", "least_change_taken_as_resolved": "0.65 eV"}}, "failed": {"barrier for electrons": "an error in a change of 1.63 eV, against a bar of 0.50 and 1.60 for predicting no change"}}, "known_limit": "Against 12 measured cases on GaN and SiC, ten of this method's conduction edges were within about 0.8 eV, as often high as low. MgO's was about 3 eV too low, and that of an oxide of Al and Ti 1.5 eV too high. So a change in the barrier for electrons between insulators was no better than predicting none.", "caveats": ["By our own rule, a cell is partly crystallised if its cations' strongest Bragg peak is over half a perfect crystal's. Glassy ones have 0.15 to 0.4 of it, and some lie between.", "The hybrid's gaps of these glasses can miss those of real films by about 2 eV either way. Silica's is 9.9 eV against a measured 8.9 (Afanas'ev and Stesmans, 2000), and MgO's barriers on GaN are 2.3 eV for holes and 0.1 for electrons, against a measured 1.2 and 2.8 (Supardan and colleagues, 2019)."], "against_photoemission": "This very pair wasn't compared. In the check's HfO₂ on 4H-SiC, the insulator's conduction edge over the channel's valence edge is 0.23 eV above one group's measured value, and the barrier for holes is 0.57 eV above one group's measured value. Nitrogen moves the valence edge, and this design may miss by another amount.", "quench_ps": 13.8, "partly_crystallised": false, "strongest_bragg_peak_of_the_cations": 0.219, "barriers_ev": {"electrons": 0.844, "holes": 2.362}, "r2scan_gap_at_one_k_point_ev": 2.641, "largest_force_left_ev_angstrom": 0.395, "structure_from_learned_potential": {"lattice_angstrom": [[9.228, 5.328, 0.0], [-9.228, 5.328, 0.0], [0.0, 0.0, 45.283]], "sites_fractional": [["Si", 0.0012, 0.5048, 0.6049], ["Si", 0.1686, 0.836, 0.6039], ["Si", 0.0061, 0.0034, 0.6029], ["Si", 0.1714, 0.337, 0.6044], ["Si", 0.3382, 0.6712, 0.6059], ["Si", 0.3362, 0.1738, 0.6069], ["Si", 0.5057, 0.5035, 0.6066], ["Si", 0.6661, 0.834, 0.6061], ["Si", 0.5031, 0.0033, 0.6048], ["Si", 0.6682, 0.3369, 0.6049], ["Si", 0.8369, 0.6709, 0.6043], ["Si", 0.8368, 0.1687, 0.6062], ["C", 0.1696, 0.6685, 0.5915], ["C", 0.335, 0.0049, 0.5926], ["C", 0.1712, 0.1713, 0.5904], ["C", 0.3382, 0.5043, 0.592], ["C", 0.5026, 0.8362, 0.591], ["C", 0.5022, 0.3362, 0.5916], ["C", 0.6703, 0.67, 0.592], ["C", 0.8344, 0.0011, 0.5919], ["C", 0.6704, 0.17, 0.5916], ["C", 0.8353, 0.5037, 0.5909], ["C", 0.0022, 0.8347, 0.5902], ["C", 0.0027, 0.3377, 0.5923], ["Si", 0.1672, 0.6666, 0.5496], ["Si", 0.3336, 0.0013, 0.55], ["Si", 0.1681, 0.1678, 0.5493], ["Si", 0.3344, 0.5009, 0.55], ["Si", 0.5005, 0.8336, 0.5496], ["Si", 0.4999, 0.3336, 0.5499], ["Si", 0.6671, 0.6671, 0.5498], ["Si", 0.8328, 0.0, 0.5499], ["Si", 0.6673, 0.1671, 0.5498], ["Si", 0.8335, 0.5006, 0.5493], ["Si", 0.0, 0.8331, 0.5489], ["Si", 0.0002, 0.3342, 0.5499], ["C", 0.1667, 0.5, 0.5358], ["C", 0.3333, 0.8333, 0.5358], ["C", 0.1667, 1.0, 0.5358], ["C", 0.3333, 0.3333, 0.5358], ["C", 0.5, 0.6667, 0.5358], ["C", 0.5, 0.1667, 0.5358], ["C", 0.6667, 0.5, 0.5358], ["C", 0.8333, 0.8333, 0.5358], ["C", 0.6667, 1.0, 0.5358], ["C", 0.8333, 0.3333, 0.5358], ["C", 0.0, 0.6667, 0.5358], ["C", 0.0, 0.1667, 0.5358], ["Si", 0.1667, 0.5, 0.494], ["Si", 0.3333, 0.8333, 0.494], ["Si", 0.1667, 1.0, 0.494], ["Si", 0.3333, 0.3333, 0.494], ["Si", 0.5, 0.6667, 0.494], ["Si", 0.5, 0.1667, 0.494], ["Si", 0.6667, 0.5, 0.494], ["Si", 0.8333, 0.8333, 0.494], ["Si", 0.6667, 1.0, 0.494], ["Si", 0.8333, 0.3333, 0.494], ["Si", 0.0, 0.6667, 0.494], ["Si", 0.0, 0.1667, 0.494], ["C", 0.1667, 0.6667, 0.48], ["C", 0.3333, 0.0, 0.48], ["C", 0.1667, 0.1667, 0.48], ["C", 0.3333, 0.5, 0.48], ["C", 0.5, 0.8333, 0.48], ["C", 0.5, 0.3333, 0.48], ["C", 0.6667, 0.6667, 0.48], ["C", 0.8333, 0.0, 0.48], ["C", 0.6667, 0.1667, 0.48], ["C", 0.8333, 0.5, 0.48], ["C", 0.0, 0.8333, 0.48], ["C", 0.0, 0.3333, 0.48], ["Si", 0.1667, 0.6667, 0.4384], ["Si", 0.3333, 0.0, 0.4384], ["Si", 0.1667, 0.1667, 0.4384], ["Si", 0.3333, 0.5, 0.4384], ["Si", 0.5, 0.8333, 0.4384], ["Si", 0.5, 0.3333, 0.4384], ["Si", 0.6667, 0.6667, 0.4384], ["Si", 0.8333, 0.0, 0.4384], ["Si", 0.6667, 0.1667, 0.4384], ["Si", 0.8333, 0.5, 0.4384], ["Si", 0.0, 0.8333, 0.4384], ["Si", 0.0, 0.3333, 0.4384], ["C", 1.0, 0.5, 0.4246], ["C", 0.1667, 0.8333, 0.4246], ["C", 0.0, 0.0, 0.4246], ["C", 0.1667, 0.3333, 0.4246], ["C", 0.3333, 0.6667, 0.4246], ["C", 0.3333, 0.1667, 0.4246], ["C", 0.5, 0.5, 0.4246], ["C", 0.6667, 0.8333, 0.4246], ["C", 0.5, 1.0, 0.4246], ["C", 0.6667, 0.3333, 0.4246], ["C", 0.8333, 0.6667, 0.4246], ["C", 0.8333, 0.1667, 0.4246], ["Si", 1.0, 0.5, 0.3828], ["Si", 0.1667, 0.8333, 0.3828], ["Si", 0.0, 0.0, 0.3828], ["Si", 0.1667, 0.3333, 0.3828], ["Si", 0.3333, 0.6667, 0.3828], ["Si", 0.3333, 0.1667, 0.3828], ["Si", 0.5, 0.5, 0.3828], ["Si", 0.6667, 0.8333, 0.3828], ["Si", 0.5, 1.0, 0.3828], ["Si", 0.6667, 0.3333, 0.3828], ["Si", 0.8333, 0.6667, 0.3828], ["Si", 0.8333, 0.1667, 0.3828], ["C", 0.1667, 0.6667, 0.3688], ["C", 0.3333, 0.0, 0.3688], ["C", 0.1667, 0.1667, 0.3688], ["C", 0.3333, 0.5, 0.3688], ["C", 0.5, 0.8333, 0.3688], ["C", 0.5, 0.3333, 0.3688], ["C", 0.6667, 0.6667, 0.3688], ["C", 0.8333, 0.0, 0.3688], ["C", 0.6667, 0.1667, 0.3688], ["C", 0.8333, 0.5, 0.3688], ["C", 0.0, 0.8333, 0.3688], ["C", 0.0, 0.3333, 0.3688], ["H", 0.1667, 0.6667, 0.3452], ["H", 0.3333, 0.0, 0.3452], ["H", 0.1667, 0.1667, 0.3452], ["H", 0.3333, 0.5, 0.3452], ["H", 0.5, 0.8333, 0.3452], ["H", 0.5, 0.3333, 0.3452], ["H", 0.6667, 0.6667, 0.3452], ["H", 0.8333, 0.0, 0.3452], ["H", 0.6667, 0.1667, 0.3452], ["H", 0.8333, 0.5, 0.3452], ["H", 0.0, 0.8333, 0.3452], ["H", 0.0, 0.3333, 0.3452], ["Si", 0.9953, 0.5009, 0.0007], ["Si", 0.1617, 0.8347, 0.0017], ["Si", 0.995, 0.0026, 0.0], ["Si", 0.1598, 0.333, 0.9987], ["Si", 0.3295, 0.6716, 0.998], ["Si", 0.3302, 0.1682, 0.9994], ["Si", 0.4963, 0.5047, 0.9994], ["Si", 0.6629, 0.8334, 0.9993], ["Si", 0.4912, 0.9997, 0.9981], ["Si", 0.6688, 0.3399, 0.9985], ["Si", 0.831, 0.6687, 0.0008], ["Si", 0.826, 0.1621, 0.0026], ["C", 0.1635, 0.667, 0.014], ["C", 0.3299, 0.0026, 0.0142], ["C", 0.1639, 0.1683, 0.0131], ["C", 0.3286, 0.5024, 0.0121], ["C", 0.4977, 0.8362, 0.0129], ["C", 0.4988, 0.3371, 0.0124], ["C", 0.6625, 0.6673, 0.0138], ["C", 0.8284, 0.9963, 0.0151], ["C", 0.6592, 0.1675, 0.0127], ["C", 0.8309, 0.5023, 0.0145], ["C", 0.9967, 0.8365, 0.0142], ["C", 0.9955, 0.3333, 0.0143], ["Si", 0.1665, 0.6665, 0.0556], ["Si", 0.3333, 0.0008, 0.0556], ["Si", 0.1662, 0.1668, 0.0552], ["Si", 0.3325, 0.5007, 0.0548], ["Si", 0.4998, 0.8342, 0.0549], ["Si", 0.5002, 0.3342, 0.055], ["Si", 0.6656, 0.6666, 0.0555], ["Si", 0.8323, 0.9986, 0.0561], ["Si", 0.6644, 0.1665, 0.0551], ["Si", 0.8327, 0.5001, 0.0558], ["Si", 0.9995, 0.8342, 0.0558], ["Si", 0.9998, 0.3336, 0.0557], ["C", 0.1667, 0.5, 0.0694], ["C", 0.3333, 0.8333, 0.0694], ["C", 0.1667, 1.0, 0.0694], ["C", 0.3333, 0.3333, 0.0694], ["C", 0.5, 0.6667, 0.0694], ["C", 0.5, 0.1667, 0.0694], ["C", 0.6667, 0.5, 0.0694], ["C", 0.8333, 0.8333, 0.0694], ["C", 0.6667, 1.0, 0.0694], ["C", 0.8333, 0.3333, 0.0694], ["C", 0.0, 0.6667, 0.0694], ["C", 0.0, 0.1667, 0.0694], ["Si", 0.1667, 0.5, 0.1112], ["Si", 0.3333, 0.8333, 0.1112], ["Si", 0.1667, 1.0, 0.1112], ["Si", 0.3333, 0.3333, 0.1112], ["Si", 0.5, 0.6667, 0.1112], ["Si", 0.5, 0.1667, 0.1112], ["Si", 0.6667, 0.5, 0.1112], ["Si", 0.8333, 0.8333, 0.1112], ["Si", 0.6667, 1.0, 0.1112], ["Si", 0.8333, 0.3333, 0.1112], ["Si", 0.0, 0.6667, 0.1112], ["Si", 0.0, 0.1667, 0.1112], ["C", 0.1667, 0.6667, 0.1251], ["C", 0.3333, 0.0, 0.1251], ["C", 0.1667, 0.1667, 0.1251], ["C", 0.3333, 0.5, 0.1251], ["C", 0.5, 0.8333, 0.1251], ["C", 0.5, 0.3333, 0.1251], ["C", 0.6667, 0.6667, 0.1251], ["C", 0.8333, 0.0, 0.1251], ["C", 0.6667, 0.1667, 0.1251], ["C", 0.8333, 0.5, 0.1251], ["C", 0.0, 0.8333, 0.1251], ["C", 0.0, 0.3333, 0.1251], ["Si", 0.1667, 0.6667, 0.1668], ["Si", 0.3333, 0.0, 0.1668], ["Si", 0.1667, 0.1667, 0.1668], ["Si", 0.3333, 0.5, 0.1668], ["Si", 0.5, 0.8333, 0.1668], ["Si", 0.5, 0.3333, 0.1668], ["Si", 0.6667, 0.6667, 0.1668], ["Si", 0.8333, 0.0, 0.1668], ["Si", 0.6667, 0.1667, 0.1668], ["Si", 0.8333, 0.5, 0.1668], ["Si", 0.0, 0.8333, 0.1668], ["Si", 0.0, 0.3333, 0.1668], ["C", 1.0, 0.5, 0.1806], ["C", 0.1667, 0.8333, 0.1806], ["C", 0.0, 0.0, 0.1806], ["C", 0.1667, 0.3333, 0.1806], ["C", 0.3333, 0.6667, 0.1806], ["C", 0.3333, 0.1667, 0.1806], ["C", 0.5, 0.5, 0.1806], ["C", 0.6667, 0.8333, 0.1806], ["C", 0.5, 1.0, 0.1806], ["C", 0.6667, 0.3333, 0.1806], ["C", 0.8333, 0.6667, 0.1806], ["C", 0.8333, 0.1667, 0.1806], ["Si", 1.0, 0.5, 0.2224], ["Si", 0.1667, 0.8333, 0.2224], ["Si", 0.0, 0.0, 0.2224], ["Si", 0.1667, 0.3333, 0.2224], ["Si", 0.3333, 0.6667, 0.2224], ["Si", 0.3333, 0.1667, 0.2224], ["Si", 0.5, 0.5, 0.2224], ["Si", 0.6667, 0.8333, 0.2224], ["Si", 0.5, 1.0, 0.2224], ["Si", 0.6667, 0.3333, 0.2224], ["Si", 0.8333, 0.6667, 0.2224], ["Si", 0.8333, 0.1667, 0.2224], ["C", 0.1667, 0.6667, 0.2363], ["C", 0.3333, 0.0, 0.2363], ["C", 0.1667, 0.1667, 0.2363], ["C", 0.3333, 0.5, 0.2363], ["C", 0.5, 0.8333, 0.2363], ["C", 0.5, 0.3333, 0.2363], ["C", 0.6667, 0.6667, 0.2363], ["C", 0.8333, 0.0, 0.2363], ["C", 0.6667, 0.1667, 0.2363], ["C", 0.8333, 0.5, 0.2363], ["C", 0.0, 0.8333, 0.2363], ["C", 0.0, 0.3333, 0.2363], ["H", 0.1667, 0.6667, 0.26], ["H", 0.3333, 0.0, 0.26], ["H", 0.1667, 0.1667, 0.26], ["H", 0.3333, 0.5, 0.26], ["H", 0.5, 0.8333, 0.26], ["H", 0.5, 0.3333, 0.26], ["H", 0.6667, 0.6667, 0.26], ["H", 0.8333, 0.0, 0.26], ["H", 0.6667, 0.1667, 0.26], ["H", 0.8333, 0.5, 0.26], ["H", 0.0, 0.8333, 0.26], ["H", 0.0, 0.3333, 0.26], ["O", 0.9798, 0.4974, 0.9647], ["Hf", 0.9684, 0.1046, 0.6673], ["Si", 0.4046, 0.4853, 0.7305], ["O", 0.14, 0.319, 0.963], ["Si", 0.9871, 0.9607, 0.7546], ["O", 0.8689, 0.2451, 0.7625], ["Hf", 0.8867, 0.3577, 0.8832], ["N", 0.8891, 0.3846, 0.7102], ["O", 0.1768, 0.3312, 0.6407], ["O", 0.6106, 0.8216, 0.6997], ["O", 0.5299, 0.7769, 0.79], ["O", 0.6276, 0.1393, 0.6915], ["O", 0.0732, 0.303, 0.8951], ["Hf", 0.6533, 0.6634, 0.6738], ["Si", 0.5491, 0.2973, 0.867], ["O", 0.2232, 0.4525, 0.85], ["O", 0.6791, 0.3445, 0.6407], ["O", 0.8636, 0.9047, 0.8527], ["Hf", 0.9664, 0.1897, 0.9383], ["O", 0.5553, 0.6664, 0.8428], ["O", 0.0589, 0.2981, 0.8044], ["Si", 0.1755, 0.7023, 0.7841], ["N", 0.3391, 0.4188, 0.8013], ["Hf", 0.0664, 0.7228, 0.8917], ["O", 0.2006, 0.5844, 0.8007], ["N", 0.5135, 0.5069, 0.6444], ["O", 0.7418, 0.5814, 0.7021], ["O", 0.877, 0.0161, 0.9079], ["O", 0.6844, 0.2728, 0.8696], ["Si", 0.5259, 0.9164, 0.7792], ["O", 0.8187, 0.4046, 0.8139], ["O", 0.6053, 0.4247, 0.8413], ["Hf", 0.1831, 0.1906, 0.7932], ["O", 0.0902, 0.7534, 0.8045], ["N", 0.8522, 0.2863, 0.9232], ["O", 0.4455, 0.545, 0.6961], ["O", 0.1464, 0.8158, 0.6402], ["O", 0.8371, 0.6802, 0.9652], ["O", 0.3462, 0.1854, 0.7744], ["Hf", 0.829, 0.2279, 0.8076], ["O", 0.4043, 0.1501, 0.8559], ["N", 0.0065, 0.962, 0.7909], ["Hf", 0.975, 0.8286, 0.8244], ["O", 0.3255, 0.8164, 0.6975], ["O", 0.6264, 0.0566, 0.8008], ["O", 0.6058, 0.2979, 0.7473], ["O", 0.455, 0.9807, 0.9619], ["O", 0.0733, 0.1441, 0.7501], ["O", 0.031, 0.6925, 0.69], ["Hf", 0.7832, 0.2902, 0.6685], ["O", 0.5819, 0.9778, 0.7464], ["Si", 0.2014, 0.4684, 0.8846], ["Si", 0.0067, 0.6801, 0.6548], ["Si", 0.7728, 0.925, 0.7127], ["O", 0.1008, 0.5454, 0.8832], ["Si", 0.2106, 0.4489, 0.8145], ["O", 0.8166, 0.1373, 0.9678], ["O", 0.1245, 0.2556, 0.6932], ["O", 0.9892, 0.5243, 0.6423], ["O", 0.5036, 0.9985, 0.6407], ["O", 0.1474, 0.8902, 0.8582], ["O", 0.3425, 0.1815, 0.9631], ["O", 0.4919, 0.5088, 0.9617], ["Hf", 0.9938, 0.1056, 0.8709], ["O", 0.768, 0.6377, 0.8075], ["O", 0.0599, 0.8853, 0.735], ["O", 0.0232, 0.0081, 0.6384], ["Si", 0.7734, 0.5155, 0.8295], ["Hf", 0.0385, 0.2985, 0.73], ["Si", 0.3047, 0.8348, 0.9487], ["Hf", 0.695, 0.1834, 0.7329], ["Hf", 0.4988, 0.3424, 0.9413], ["O", 0.2529, 0.8162, 0.9146], ["O", 0.8849, 0.2023, 0.8508], ["Hf", 0.6637, 0.7904, 0.8744], ["O", 0.8447, 0.103, 0.71], ["N", 0.6822, 0.3627, 0.9599], ["Hf", 0.4844, 0.686, 0.932], ["O", 0.8984, 0.6202, 0.8532], ["O", 0.3466, 0.6862, 0.642], ["O", 0.5277, 0.5658, 0.7545], ["O", 0.6512, 0.8199, 0.6426], ["O", 0.5102, 0.3417, 0.8983], ["N", 0.8504, 0.1749, 0.6444], ["O", 0.3387, 0.1954, 0.6431], ["Si", 0.2338, 0.0684, 0.8625], ["O", 0.5371, 0.8283, 0.8996], ["O", 0.8549, 0.6768, 0.6425], ["Si", 0.8456, 0.423, 0.9411], ["Hf", 0.3359, 0.35, 0.6674], ["O", 0.98, 0.0054, 0.9634], ["Hf", 0.9011, 0.5732, 0.7216], ["Si", 0.4306, 0.2248, 0.7435], ["O", 0.6611, 0.8178, 0.9626], ["Hf", 0.5417, 0.6018, 0.8], ["O", 0.3388, 0.5285, 0.9052], ["O", 0.8625, 0.8987, 0.6865], ["O", 0.8818, 0.5299, 0.9117], ["O", 0.3363, 0.8475, 0.7728], ["O", 0.6715, 0.6875, 0.9107], ["O", 0.3745, 0.0742, 0.726], ["Hf", 0.8481, 0.8257, 0.9371], ["O", 0.984, 0.8265, 0.9094], ["O", 0.1504, 0.1125, 0.8365], ["N", 0.3344, 0.6965, 0.9602], ["O", 0.1689, 0.835, 0.9658], ["Hf", 0.4739, 0.8471, 0.6687], ["O", 0.0946, 0.6572, 0.7513], ["O", 0.8164, 0.8903, 0.7445], ["Hf", 0.2422, 0.8683, 0.7293], ["O", 0.3888, 0.3235, 0.722], ["O", 0.2402, 0.4544, 0.7378], ["O", 0.1746, 0.1165, 0.8901]]}, "structure_after_r2scan": {"lattice_angstrom": [[9.228, 5.328, 0.0], [-9.228, 5.328, 0.0], [0.0, 0.0, 45.283]], "sites_fractional": [["Si", 0.0005, 0.5015, 0.6042], ["Si", 0.1644, 0.8303, 0.6058], ["Si", 0.0044, 0.0004, 0.6034], ["Si", 0.1705, 0.3378, 0.6039], ["Si", 0.337, 0.6711, 0.6058], ["Si", 0.3342, 0.17, 0.6062], ["Si", 0.5023, 0.5011, 0.6058], ["Si", 0.666, 0.8319, 0.6064], ["Si", 0.5046, 0.0024, 0.6051], ["Si", 0.6672, 0.3342, 0.6045], ["Si", 0.8349, 0.6663, 0.6047], ["Si", 0.8378, 0.1647, 0.606], ["C", 0.1688, 0.6675, 0.5914], ["C", 0.3334, 1.0, 0.5937], ["C", 0.1691, 0.1691, 0.5907], ["C", 0.337, 0.5046, 0.5913], ["C", 0.503, 0.8358, 0.5913], ["C", 0.5007, 0.3336, 0.5913], ["C", 0.6694, 0.6678, 0.5922], ["C", 0.8342, 0.9976, 0.5917], ["C", 0.6705, 0.1678, 0.5914], ["C", 0.8336, 0.5007, 0.5907], ["C", 0.0011, 0.832, 0.5909], ["C", 0.0011, 0.3345, 0.5919], ["Si", 0.1672, 0.6666, 0.5497], ["Si", 0.3329, 0.9998, 0.5504], ["Si", 0.1675, 0.1674, 0.5494], ["Si", 0.3343, 0.5012, 0.5498], ["Si", 0.5008, 0.8335, 0.5498], ["Si", 0.4998, 0.3333, 0.5498], ["Si", 0.6672, 0.6669, 0.5499], ["Si", 0.8327, 0.9993, 0.5498], ["Si", 0.6676, 0.1667, 0.5497], ["Si", 0.8331, 0.5002, 0.5493], ["Si", 0.9999, 0.8326, 0.5493], ["Si", 0.9999, 0.3336, 0.5497], ["C", 0.1667, 0.5, 0.5358], ["C", 0.3333, 0.8333, 0.5358], ["C", 0.1667, 1.0, 0.5358], ["C", 0.3333, 0.3333, 0.5358], ["C", 0.5, 0.6667, 0.5358], ["C", 0.5, 0.1667, 0.5358], ["C", 0.6667, 0.5, 0.5358], ["C", 0.8333, 0.8333, 0.5358], ["C", 0.6667, 1.0, 0.5358], ["C", 0.8333, 0.3333, 0.5358], ["C", 0.0, 0.6667, 0.5358], ["C", 0.0, 0.1667, 0.5358], ["Si", 0.1667, 0.5, 0.494], ["Si", 0.3333, 0.8333, 0.494], ["Si", 0.1667, 1.0, 0.494], ["Si", 0.3333, 0.3333, 0.494], ["Si", 0.5, 0.6667, 0.494], ["Si", 0.5, 0.1667, 0.494], ["Si", 0.6667, 0.5, 0.494], ["Si", 0.8333, 0.8333, 0.494], ["Si", 0.6667, 1.0, 0.494], ["Si", 0.8333, 0.3333, 0.494], ["Si", 0.0, 0.6667, 0.494], ["Si", 0.0, 0.1667, 0.494], ["C", 0.1667, 0.6667, 0.48], ["C", 0.3333, 0.0, 0.48], ["C", 0.1667, 0.1667, 0.48], ["C", 0.3333, 0.5, 0.48], ["C", 0.5, 0.8333, 0.48], ["C", 0.5, 0.3333, 0.48], ["C", 0.6667, 0.6667, 0.48], ["C", 0.8333, 0.0, 0.48], ["C", 0.6667, 0.1667, 0.48], ["C", 0.8333, 0.5, 0.48], ["C", 0.0, 0.8333, 0.48], ["C", 0.0, 0.3333, 0.48], ["Si", 0.1667, 0.6667, 0.4384], ["Si", 0.3333, 0.0, 0.4384], ["Si", 0.1667, 0.1667, 0.4384], ["Si", 0.3333, 0.5, 0.4384], ["Si", 0.5, 0.8333, 0.4384], ["Si", 0.5, 0.3333, 0.4384], ["Si", 0.6667, 0.6667, 0.4384], ["Si", 0.8333, 0.0, 0.4384], ["Si", 0.6667, 0.1667, 0.4384], ["Si", 0.8333, 0.5, 0.4384], ["Si", 0.0, 0.8333, 0.4384], ["Si", 0.0, 0.3333, 0.4384], ["C", 1.0, 0.5, 0.4246], ["C", 0.1667, 0.8333, 0.4246], ["C", 0.0, 0.0, 0.4246], ["C", 0.1667, 0.3333, 0.4246], ["C", 0.3333, 0.6667, 0.4246], ["C", 0.3333, 0.1667, 0.4246], ["C", 0.5, 0.5, 0.4246], ["C", 0.6667, 0.8333, 0.4246], ["C", 0.5, 1.0, 0.4246], ["C", 0.6667, 0.3333, 0.4246], ["C", 0.8333, 0.6667, 0.4246], ["C", 0.8333, 0.1667, 0.4246], ["Si", 1.0, 0.5, 0.3828], ["Si", 0.1667, 0.8333, 0.3828], ["Si", 0.0, 0.0, 0.3828], ["Si", 0.1667, 0.3333, 0.3828], ["Si", 0.3333, 0.6667, 0.3828], ["Si", 0.3333, 0.1667, 0.3828], ["Si", 0.5, 0.5, 0.3828], ["Si", 0.6667, 0.8333, 0.3828], ["Si", 0.5, 1.0, 0.3828], ["Si", 0.6667, 0.3333, 0.3828], ["Si", 0.8333, 0.6667, 0.3828], ["Si", 0.8333, 0.1667, 0.3828], ["C", 0.1667, 0.6667, 0.3688], ["C", 0.3333, 0.0, 0.3688], ["C", 0.1667, 0.1667, 0.3688], ["C", 0.3333, 0.5, 0.3688], ["C", 0.5, 0.8333, 0.3688], ["C", 0.5, 0.3333, 0.3688], ["C", 0.6667, 0.6667, 0.3688], ["C", 0.8333, 0.0, 0.3688], ["C", 0.6667, 0.1667, 0.3688], ["C", 0.8333, 0.5, 0.3688], ["C", 0.0, 0.8333, 0.3688], ["C", 0.0, 0.3333, 0.3688], ["H", 0.1667, 0.6667, 0.3452], ["H", 0.3333, 0.0, 0.3452], ["H", 0.1667, 0.1667, 0.3452], ["H", 0.3333, 0.5, 0.3452], ["H", 0.5, 0.8333, 0.3452], ["H", 0.5, 0.3333, 0.3452], ["H", 0.6667, 0.6667, 0.3452], ["H", 0.8333, 0.0, 0.3452], ["H", 0.6667, 0.1667, 0.3452], ["H", 0.8333, 0.5, 0.3452], ["H", 0.0, 0.8333, 0.3452], ["H", 0.0, 0.3333, 0.3452], ["Si", 0.9955, 0.4967, 0.0008], ["Si", 0.1632, 0.8317, 0.0016], ["Si", 0.9962, 0.999, 0.0005], ["Si", 0.1599, 0.3294, 0.9988], ["Si", 0.3312, 0.6681, 0.9984], ["Si", 0.3322, 0.1664, 0.9991], ["Si", 0.4978, 0.5013, 0.9996], ["Si", 0.6645, 0.8304, 0.9993], ["Si", 0.4929, 0.9967, 0.9986], ["Si", 0.6696, 0.336, 0.9985], ["Si", 0.8323, 0.6647, 0.0015], ["Si", 0.8276, 0.1597, 0.0027], ["C", 0.1639, 0.6638, 0.0139], ["C", 0.3308, 0.0005, 0.014], ["C", 0.1653, 0.1657, 0.013], ["C", 0.3295, 0.4989, 0.012], ["C", 0.4992, 0.8335, 0.0131], ["C", 0.5002, 0.3345, 0.0125], ["C", 0.6638, 0.6646, 0.0139], ["C", 0.8296, 0.9941, 0.0151], ["C", 0.6606, 0.1648, 0.0127], ["C", 0.8316, 0.4987, 0.0146], ["C", 0.9982, 0.8336, 0.0142], ["C", 0.9965, 0.3307, 0.0144], ["Si", 0.1664, 0.6657, 0.0555], ["Si", 0.3332, 0.0005, 0.0555], ["Si", 0.1664, 0.1663, 0.0552], ["Si", 0.3324, 0.5, 0.0548], ["Si", 0.5002, 0.8337, 0.055], ["Si", 0.5005, 0.3338, 0.055], ["Si", 0.6658, 0.6662, 0.0555], ["Si", 0.8323, 0.9981, 0.0561], ["Si", 0.6647, 0.1661, 0.0552], ["Si", 0.8326, 0.4993, 0.0559], ["Si", 0.9999, 0.8338, 0.0558], ["Si", 0.9999, 0.3331, 0.0557], ["C", 0.1667, 0.5, 0.0694], ["C", 0.3333, 0.8333, 0.0694], ["C", 0.1667, 1.0, 0.0694], ["C", 0.3333, 0.3333, 0.0694], ["C", 0.5, 0.6667, 0.0694], ["C", 0.5, 0.1667, 0.0694], ["C", 0.6667, 0.5, 0.0694], ["C", 0.8333, 0.8333, 0.0694], ["C", 0.6667, 1.0, 0.0694], ["C", 0.8333, 0.3333, 0.0694], ["C", 0.0, 0.6667, 0.0694], ["C", 0.0, 0.1667, 0.0694], ["Si", 0.1667, 0.5, 0.1112], ["Si", 0.3333, 0.8333, 0.1112], ["Si", 0.1667, 1.0, 0.1112], ["Si", 0.3333, 0.3333, 0.1112], ["Si", 0.5, 0.6667, 0.1112], ["Si", 0.5, 0.1667, 0.1112], ["Si", 0.6667, 0.5, 0.1112], ["Si", 0.8333, 0.8333, 0.1112], ["Si", 0.6667, 1.0, 0.1112], ["Si", 0.8333, 0.3333, 0.1112], ["Si", 0.0, 0.6667, 0.1112], ["Si", 0.0, 0.1667, 0.1112], ["C", 0.1667, 0.6667, 0.1251], ["C", 0.3333, 0.0, 0.1251], ["C", 0.1667, 0.1667, 0.1251], ["C", 0.3333, 0.5, 0.1251], ["C", 0.5, 0.8333, 0.1251], ["C", 0.5, 0.3333, 0.1251], ["C", 0.6667, 0.6667, 0.1251], ["C", 0.8333, 0.0, 0.1251], ["C", 0.6667, 0.1667, 0.1251], ["C", 0.8333, 0.5, 0.1251], ["C", 0.0, 0.8333, 0.1251], ["C", 0.0, 0.3333, 0.1251], ["Si", 0.1667, 0.6667, 0.1668], ["Si", 0.3333, 0.0, 0.1668], ["Si", 0.1667, 0.1667, 0.1668], ["Si", 0.3333, 0.5, 0.1668], ["Si", 0.5, 0.8333, 0.1668], ["Si", 0.5, 0.3333, 0.1668], ["Si", 0.6667, 0.6667, 0.1668], ["Si", 0.8333, 0.0, 0.1668], ["Si", 0.6667, 0.1667, 0.1668], ["Si", 0.8333, 0.5, 0.1668], ["Si", 0.0, 0.8333, 0.1668], ["Si", 0.0, 0.3333, 0.1668], ["C", 1.0, 0.5, 0.1806], ["C", 0.1667, 0.8333, 0.1806], ["C", 0.0, 0.0, 0.1806], ["C", 0.1667, 0.3333, 0.1806], ["C", 0.3333, 0.6667, 0.1806], ["C", 0.3333, 0.1667, 0.1806], ["C", 0.5, 0.5, 0.1806], ["C", 0.6667, 0.8333, 0.1806], ["C", 0.5, 1.0, 0.1806], ["C", 0.6667, 0.3333, 0.1806], ["C", 0.8333, 0.6667, 0.1806], ["C", 0.8333, 0.1667, 0.1806], ["Si", 1.0, 0.5, 0.2224], ["Si", 0.1667, 0.8333, 0.2224], ["Si", 0.0, 0.0, 0.2224], ["Si", 0.1667, 0.3333, 0.2224], ["Si", 0.3333, 0.6667, 0.2224], ["Si", 0.3333, 0.1667, 0.2224], ["Si", 0.5, 0.5, 0.2224], ["Si", 0.6667, 0.8333, 0.2224], ["Si", 0.5, 1.0, 0.2224], ["Si", 0.6667, 0.3333, 0.2224], ["Si", 0.8333, 0.6667, 0.2224], ["Si", 0.8333, 0.1667, 0.2224], ["C", 0.1667, 0.6667, 0.2363], ["C", 0.3333, 0.0, 0.2363], ["C", 0.1667, 0.1667, 0.2363], ["C", 0.3333, 0.5, 0.2363], ["C", 0.5, 0.8333, 0.2363], ["C", 0.5, 0.3333, 0.2363], ["C", 0.6667, 0.6667, 0.2363], ["C", 0.8333, 0.0, 0.2363], ["C", 0.6667, 0.1667, 0.2363], ["C", 0.8333, 0.5, 0.2363], ["C", 0.0, 0.8333, 0.2363], ["C", 0.0, 0.3333, 0.2363], ["H", 0.1667, 0.6667, 0.26], ["H", 0.3333, 0.0, 0.26], ["H", 0.1667, 0.1667, 0.26], ["H", 0.3333, 0.5, 0.26], ["H", 0.5, 0.8333, 0.26], ["H", 0.5, 0.3333, 0.26], ["H", 0.6667, 0.6667, 0.26], ["H", 0.8333, 0.0, 0.26], ["H", 0.6667, 0.1667, 0.26], ["H", 0.8333, 0.5, 0.26], ["H", 0.0, 0.8333, 0.26], ["H", 0.0, 0.3333, 0.26], ["O", 0.9786, 0.4859, 0.9647], ["Hf", 0.9351, 0.0603, 0.6698], ["Si", 0.4139, 0.4404, 0.7334], ["O", 0.1382, 0.3121, 0.963], ["Si", 0.009, 0.9347, 0.7536], ["O", 0.8842, 0.2318, 0.7614], ["Hf", 0.8995, 0.3445, 0.8828], ["N", 0.839, 0.3164, 0.7051], ["O", 0.1813, 0.345, 0.6399], ["O", 0.5913, 0.7745, 0.7013], ["O", 0.5664, 0.7494, 0.7954], ["O", 0.607, 0.0464, 0.6941], ["O", 0.0773, 0.2811, 0.8961], ["Hf", 0.6476, 0.6415, 0.6742], ["Si", 0.5598, 0.2808, 0.8666], ["O", 0.2298, 0.42, 0.852], ["O", 0.6702, 0.3318, 0.6405], ["O", 0.8771, 0.8795, 0.8526], ["Hf", 0.9684, 0.1753, 0.9388], ["O", 0.5692, 0.6285, 0.8457], ["O", 0.0756, 0.2698, 0.8047], ["Si", 0.2128, 0.6873, 0.7876], ["N", 0.3544, 0.3869, 0.804], ["Hf", 0.0755, 0.7049, 0.8935], ["O", 0.2215, 0.5563, 0.8027], ["N", 0.5032, 0.5021, 0.6435], ["O", 0.7106, 0.5285, 0.7001], ["O", 0.8801, 0.9973, 0.9075], ["O", 0.6965, 0.2585, 0.8693], ["Si", 0.5615, 0.8801, 0.7803], ["O", 0.8365, 0.3816, 0.8134], ["O", 0.6183, 0.4016, 0.8389], ["Hf", 0.2036, 0.1626, 0.7939], ["O", 0.1321, 0.7425, 0.8087], ["N", 0.8565, 0.2733, 0.9226], ["O", 0.4419, 0.4929, 0.6987], ["O", 0.1339, 0.803, 0.6422], ["O", 0.84, 0.6719, 0.9657], ["O", 0.3825, 0.1628, 0.7817], ["Hf", 0.8526, 0.2097, 0.8068], ["O", 0.4144, 0.1303, 0.8569], ["N", 0.0346, 0.9311, 0.7898], ["Hf", 0.9957, 0.8052, 0.8247], ["O", 0.3224, 0.8037, 0.698], ["O", 0.6557, 0.035, 0.7978], ["O", 0.6525, 0.3029, 0.7498], ["O", 0.4587, 0.9765, 0.9622], ["O", 0.0819, 0.1169, 0.7517], ["O", 0.9947, 0.6387, 0.6913], ["Hf", 0.7147, 0.21, 0.6656], ["O", 0.6329, 0.9205, 0.7469], ["Si", 0.2108, 0.4453, 0.8864], ["Si", 0.9957, 0.6583, 0.6559], ["Si", 0.7482, 0.8816, 0.7194], ["O", 0.1177, 0.5298, 0.8848], ["Si", 0.2262, 0.4182, 0.8163], ["O", 0.8204, 0.136, 0.9678], ["O", 0.1104, 0.2164, 0.6915], ["O", 0.9924, 0.5173, 0.6406], ["O", 0.5221, 0.0114, 0.6419], ["O", 0.158, 0.8698, 0.8601], ["O", 0.3489, 0.1821, 0.9627], ["O", 0.4966, 0.5046, 0.9619], ["Hf", 0.0005, 0.0823, 0.8711], ["O", 0.7937, 0.6156, 0.8076], ["O", 0.1124, 0.8986, 0.7329], ["O", 0.0143, 0.9994, 0.6391], ["Si", 0.7917, 0.4905, 0.8296], ["Hf", 0.0463, 0.2617, 0.7303], ["Si", 0.311, 0.8303, 0.9493], ["Hf", 0.696, 0.1406, 0.7337], ["Hf", 0.5033, 0.3402, 0.9403], ["O", 0.264, 0.8106, 0.9149], ["O", 0.8961, 0.1816, 0.8506], ["Hf", 0.6736, 0.7684, 0.875], ["O", 0.8437, 0.0632, 0.7146], ["N", 0.6823, 0.3541, 0.9593], ["Hf", 0.4885, 0.6764, 0.9327], ["O", 0.9141, 0.5892, 0.8539], ["O", 0.3492, 0.6938, 0.6417], ["O", 0.5374, 0.5365, 0.7569], ["O", 0.6543, 0.8203, 0.6434], ["O", 0.5234, 0.3332, 0.8971], ["N", 0.8427, 0.1553, 0.6444], ["O", 0.3344, 0.1862, 0.6425], ["Si", 0.2436, 0.0479, 0.8635], ["O", 0.5392, 0.8048, 0.8979], ["O", 0.8465, 0.6626, 0.6429], ["Si", 0.8461, 0.4073, 0.9409], ["Hf", 0.325, 0.3392, 0.665], ["O", 0.9818, 0.9976, 0.9637], ["Hf", 0.8483, 0.4981, 0.7194], ["Si", 0.473, 0.2077, 0.7513], ["O", 0.6651, 0.8129, 0.9625], ["Hf", 0.5602, 0.5631, 0.8033], ["O", 0.3464, 0.5025, 0.9075], ["O", 0.8361, 0.8562, 0.6891], ["O", 0.8896, 0.5147, 0.9115], ["O", 0.3813, 0.8238, 0.7763], ["O", 0.6767, 0.6718, 0.9121], ["O", 0.4531, 0.0544, 0.7382], ["Hf", 0.8545, 0.8156, 0.9376], ["O", 0.9868, 0.8056, 0.9101], ["O", 0.1583, 0.0849, 0.8367], ["N", 0.3392, 0.6912, 0.9603], ["O", 0.1732, 0.8298, 0.9656], ["Hf", 0.4829, 0.8436, 0.6702], ["O", 0.138, 0.6559, 0.7548], ["O", 0.8366, 0.8458, 0.7448], ["Hf", 0.269, 0.8509, 0.734], ["O", 0.4034, 0.2798, 0.73], ["O", 0.2471, 0.4081, 0.74], ["O", 0.1833, 0.0986, 0.8905]]}, "definitions": "The barrier for holes is the channel's valence edge less the insulator's, and that for electrons is the insulator's conduction edge less the channel's. By our own rule, the glass's valence edge passes over one filled level for every 20 anions, which in oxides usually puts it 0.2 to 0.7 eV under the highest, and with nitrogen can put it further. Its conduction edge passes over up to as many empty levels that are spread over fewer than ten atoms.", "run_times": ["r²SCAN and HSE06 on the channel's crystal (8 atoms): 8 s on 16 vCPUs (Intel Xeon).", "melt, quench and vibrations of the glass with PET-MAD, 6 runs (102 atoms): 2,027 to 3,447 s each on 4 vCPUs (AMD EPYC).", "r²SCAN relaxation of the glass in the DFT code, 6 runs (102 atoms): 190 to 937 s each on 16 vCPUs (AMD EPYC, Intel Xeon).", "levels of the glass in the DFT code, once with HSE06 and twice with dielectric-dependent PBE0, 6 runs (102 atoms): 334 to 642 s each on 16 vCPUs (AMD EPYC).", "melt and quench of the insulator on the channel with PET-MAD, 10 runs (281 atoms): 1,062 to 3,410 s each on 16 vCPUs (AMD EPYC, Intel Xeon).", "r²SCAN relaxation of the stack in the DFT code, 10 runs (377 atoms): 217 to 727 s each on 16 vCPUs (AMD EPYC, Intel Xeon)."]}